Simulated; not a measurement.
{"subject": "Diffusion of one Hf adatom at a B step (with a triangular microfacet) of Au(111)", "series": ["Adatoms at a B step (with a triangular microfacet) of Au(111), in which the adatom changes", "Hf adatoms at a B step (with a triangular microfacet) of metals' close-packed faces, in which the substrate's metal changes"], "substrate": "The cell has Au₉₆ and one adatom, in 11.60 × 13.60 Å at 90°, and is 25.6 Å high. It was cut from the fcc crystal (a = 4.101 Å in r²SCAN+rVV10), with close-packed rows along x, and its lowest 48 atoms are held. The slab is the vicinal (3 3 2) face, whose straight steps have no kinks and lie only five or six rows apart. The clean slab was relaxed in each semilocal method, also from one random shake, which found nothing lower by over 0.02 eV. No other reconstruction was tried, whatever the real face does.", "method": {"r²SCAN+rVV10": "Plane-wave PAW in the DFT code, with a cutoff of 450 eV (the middle of a smooth one), 3 × 3 k-points centred on Γ, Gaussian smearing of 0.15 eV extrapolated to zero, and a dipole correction. Sites and saddles were run without spin, unless a test of each found a lower magnetic state. Each site and saddle is converged to 0.03 eV/Å on DFT's own forces, and each saddle's DFT curvature along its path is negative or nearly zero, unless a doubt says otherwise. Forces had an SCF tolerance of 1e-6 eV an atom, which is looser than the default. Each energy had the default, and the program's search for lower electronic states.", "PBEsol": "Converged in the same way at its own lattice constant (-0.4%), with a cutoff of 420 eV. Its points began at r²SCAN+rVV10's, and it had no search of its own for other sites or paths.", "RPBE": "Converged in the same way at its own lattice constant (+2.4%), with a cutoff of 420 eV. r²SCAN+rVV10's points didn't give its barriers, so it had a search of its own, from those paths.", "search": "The learned potential PET-MAD-S v1.6.0, corrected to this case's 30 r²SCAN+rVV10 points, proposed the structures. From 19 unlike places it found 3 sites and traced 3 paths between sites. Exchange with the surface's atoms isn't covered. Every energy here is DFT's, but which sites a saddle joins, and the stability of each point in other directions, rest on that corrected potential.", "left_out": "The energies have no zero-point or thermal part, and no spin–orbit coupling. The cell is neutral, and the surface has no defects but those named."}, "known_errors": ["Against 5 measured barriers along steps, r²SCAN+rVV10's median error is 35% (0.27 eV), and against 10 measured Ehrlich–Schwoebel barriers it is 0.15 eV (120% of their mean size), with 0.68 eV the worst. PBEsol's are 39% and 136%, and RPBE's 30% and 98%. Always guessing the median measured value would err by 18% and 0.05 eV (44%), so both miss our marks. It was noticed afterwards that one measured descent probably counts from a trap at the step's brink. Counted so, r²SCAN+rVV10's median error falls to 0.10 eV (85%), which still misses. Real steps have kinks, at which descent can be easier. On flat faces, mostly of metals, r²SCAN+rVV10's barriers have a median error of 26% against 87 measurements, which misses our mark of 20%.", "Against 26 measured adsorption energies of metal atoms, nearly all on metals, r²SCAN+rVV10's median error is 26% (0.53 eV; always guessing the measured median gives 15%), and it binds too strongly in 21. That misses our mark of 10%.", "A harder search from other starts, begun on another potential, was made for 7 random cases of this sort (1 slower one had not ended, and may do worse). It changed none of 27 barriers by over 0.03 eV, and 1 more had a value in only one of the searches. Rearranged structures are only met by chance, and it met one over 0.1 eV below the usual search's lowest in none of those cases.", "In 4 random cases at steps, one more layer with a finer k-mesh and more vacuum changed barriers by a mean of 0.02 eV (4% of their mean size) and at most 0.05 eV, and adsorption energies by a mean of 0.01 eV (1% or less of their mean size) and at most 0.01 eV. It changed one case's Ehrlich–Schwoebel barriers by more, from +0.09 to -0.06 eV by a hop, and from -0.07 to -0.16 by exchange. Wider terraces weren't tried. "], "meanings": "An adsorption energy is from the clean slab and the free atom, and is negative where the atom binds. The terrace's hop runs along the step, between the first and second rows behind the edge's own. A barrier for descending counts from the lowest site at the brink, or from the terrace's if the brink has none. An Ehrlich–Schwoebel barrier is the descent's saddle less that of the terrace's hop. In an exchange the adatom takes the place of an atom of the edge, and pushes it out to the step's foot. Exchange on the terrace and along the foot isn't covered, though on some (100) faces it is the terrace's easier move.", "doubts": ["Some of these results are doubtful; see the notes after them."], "energies_eV": {"barrier for hopping on the terrace": {"r²SCAN+rVV10": 0.088, "PBEsol": 0.108, "RPBE": 0.073}, "adsorption energy in the rearranged structure": {"r²SCAN+rVV10": -8.308}}, "not_found": ["r²SCAN+rVV10 has no barrier for hopping along the step's foot, as the paths that were tried lead down into a rearranged structure.", "RPBE has no barrier for hopping along the step's foot, as the paths that were tried lead down into a rearranged structure.", "r²SCAN+rVV10 has no barrier for descending by a hop, as the paths that were tried lead down into a rearranged structure.", "RPBE has no barrier for descending by a hop, as the paths that were tried lead down into a rearranged structure."], "sites_and_saddles_in_r²SCAN+rVV10": {"terrace site": {"nearest_neighbours_A": "2 Au at 2.52, 1 Au at 2.70, 1 Au at 2.74", "distance_beyond_the_edge's_row_A": -4.87, "height_over_the_edge's_row_A": 1.9, "most_displaced_atom_of_the_slab": "Au, by 0.36 Å", "adatom's_Bader_charge_e": 1.64, "adatom's_Hirshfeld_moment_muB": 0.0, "change_in_the_work_function_eV": -0.78, "atoms_around_the_adatom_A": "Hf 0.00 0.00 0.00; Au 1.74 0.32 -1.79; Au -1.74 0.32 -1.79; Au 0.00 2.53 -0.94; Au 0.00 -2.04 -1.82; Au 0.00 1.63 -3.84; Au -2.96 2.72 -1.18; Au 2.96 2.72 -1.18; Au -2.95 -2.14 -2.09; Au 2.95 -2.14 -2.09"}, "saddle on the terrace": {"energy_over_the_terrace_site_eV": 0.088, "nearest_neighbours_A": "1 Au at 2.50, 1 Au at 2.56, 1 Au at 2.63, 1 Au at 2.83", "distance_beyond_the_edge's_row_A": -2.72, "height_over_the_edge's_row_A": 1.71, "most_displaced_atom_of_the_slab": "Au, by 0.66 Å", "adatom's_Bader_charge_e": 1.68, "adatom's_Hirshfeld_moment_muB": 0.0, "change_in_the_work_function_eV": -0.75, "adatom's_rough_share_of_the_motion_along_the_path": 0.3, "atoms_around_the_adatom_A": "Hf 0.00 0.00 0.00; Au -1.53 0.72 -1.84; Au 2.15 0.44 -1.31; Au 0.49 -1.94 -1.70; Au 0.42 2.61 -1.00; Au -2.41 -1.88 -1.73"}, "rearranged structure": {"energy_over_the_terrace_site_eV": -3.061, "nearest_neighbours_A": "1 Au at 2.83, 1 Au at 2.84, 2 Au at 2.87, 2 Au at 2.90, 1 Au at 2.92, 1 Au at 2.94, 1 Au at 2.97, 1 Au at 2.98, 1 Au at 3.00", "distance_beyond_the_edge's_row_A": 1.21, "height_over_the_edge's_row_A": -2.1, "most_displaced_atom_of_the_slab": "Au, by 2.94 Å, with its neighbours 1 Au at 2.67, 1 Au at 2.78, 1 Au at 2.80, 1 Au at 2.81, 1 Au at 2.86, 1 Au at 2.89, 1 Hf at 2.90, 1 Au at 2.95, 1 Au at 2.98 Å", "adatom's_Bader_charge_e": 2.0, "adatom's_Hirshfeld_moment_muB": 0.0, "change_in_the_work_function_eV": -0.01, "atoms_around_the_adatom_A": "Hf 0.00 0.00 0.00; Au 1.43 -1.48 1.94; Au -1.35 -1.46 2.02; Au -1.37 2.48 0.42; Au 2.86 0.12 0.11; Au 1.43 2.49 0.41; Au -2.88 -0.12 -0.32; Au 1.48 1.14 -2.24; Au -1.39 1.19 -2.30; Au -1.39 -2.54 -0.64; Au 1.51 -2.48 -0.67; Au 0.02 -1.25 -2.73; Au -2.80 0.87 2.16; Au 0.02 3.65 -1.90"}}, "clean_surface": {"work_function_eV": {"r²SCAN+rVV10": 5.19, "PBEsol": 5.21, "RPBE": 4.96}}, "free_atom": {"moment_muB": {"r²SCAN+rVV10": 2.0, "PBEsol": 2.0, "RPBE": 2.0}}, "notes_on_the_results": {"doubts": ["In r²SCAN+rVV10 and RPBE a path between sites leads down into a rearranged structure, on the corrected potential. It wasn't counted as a hop, so the atom may well sink or react before it hops, and no rates are given."]}, "run_times": ["r²SCAN+rVV10 relaxation of a bulk metal in the DFT code (1 atoms): 8 s on 8 vCPUs (AMD EPYC).", "r²SCAN+rVV10 relaxation of a clean slab (96 atoms): 1,033 s on 16 vCPUs (Intel Xeon).", "search for sites and paths on the learned potential PET-MAD-S v1.6.0 (97 atoms): 568 s on 8 vCPUs (Intel Xeon).", "r²SCAN+rVV10 single points that steer the search in the DFT code, 6 runs (97 atoms): 15 to 29 s each on one H100.", "search for sites and paths on the learned potential PET-MAD-S v1.6.0, corrected to the DFT points so far, 13 runs (97 atoms): 150 to 1,032 s each on 8 vCPUs (AMD EPYC, Intel Xeon).", "r²SCAN+rVV10 points that settle a minimum, and its search for lower states, in the DFT code, 4 runs (97 atoms): 48 to 82 s each on one H100.", "r²SCAN+rVV10 points that settle a saddle, and its search for lower states, in the DFT code, 3 runs (97 atoms): 65 to 87 s each on one H100.", "r²SCAN+rVV10 single point of a clean slab, with the search for lower states, in the DFT code (96 atoms): 1,670 s on 16 vCPUs (Intel Xeon).", "r²SCAN+rVV10 states of a free atom in the DFT code (1 atoms): 61 s on 8 vCPUs (AMD EPYC).", "PBEsol relaxation of a bulk metal in the DFT code (1 atoms): 7 s on 8 vCPUs (AMD EPYC).", "PBEsol relaxation of a clean slab, 2 runs (96 atoms): 101 to 1,015 s each on 16 vCPUs (Intel Xeon, Intel Xeon 6975P-C).", "PBEsol single point of a clean slab, with the search for lower states, in the DFT code (96 atoms): 1,478 s on 16 vCPUs (Intel Xeon).", "PBEsol states of a free atom in the DFT code (1 atoms): 22 s on 8 vCPUs (AMD EPYC).", "PBEsol points that settle a minimum, and its search for lower states, in the DFT code (97 atoms): 45 s on one H100.", "PBEsol points that settle a saddle, and its search for lower states, in the DFT code, 2 runs (97 atoms): 62 to 68 s each on one H100.", "RPBE relaxation of a bulk metal in the DFT code (1 atoms): 7 s on 8 vCPUs (AMD EPYC).", "RPBE relaxation of a clean slab, 2 runs (96 atoms): 78 to 1,030 s each on 16 vCPUs (AMD EPYC, Intel Xeon Platinum 8488C).", "RPBE single point of a clean slab, with the search for lower states, in the DFT code (96 atoms): 596 s on 16 vCPUs (Intel Xeon).", "RPBE states of a free atom in the DFT code (1 atoms): 27 s on 8 vCPUs (AMD EPYC).", "RPBE points that settle a minimum, and its search for lower states, in the DFT code, 5 runs (97 atoms): 37 to 55 s each on one H100.", "RPBE points that settle a saddle, and its search for lower states, in the DFT code, 7 runs (97 atoms): 40 to 92 s each on one H100.", "RPBE single points that steer the search in the DFT code, 3 runs (97 atoms): 12 to 24 s each on one H100."]}